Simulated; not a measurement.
{"formula": "SrPbSn2Se4", "space_group": "P2/m", "property": "relaxed structure and formation energy", "method": {"name": "r²SCAN+rVV10", "program": "dft"}, "notes": ["A learned potential took the relaxation's first steps, and DFT finished it. No distortion of lower symmetry was looked for, except any that an order of spins or orbitals brings, so the crystal may be unstable against one.", "The hull is built from a list of measured and predicted phases of these elements, in the same method. Most of those were relaxed by a learned potential and then loosely by DFT, which in a few left the potential's cell as it was.", "Without spin–orbit coupling, which lowers free atoms of Tl, Pb, Bi and Po, the cohesive energy is too high.", "A label such as Sn1 counts that element's sites, in the structure's order.", "The formation energy is relative to fcc Sr (ferromagnetic in r²SCAN+rVV10, unlike the real metal; the moments lower that metal by about 8 meV per Sr atom), fcc Pb, grey Sn and trigonal Se.", "Our list of phases has no other structure of this formula, so none was compared.", "Without spin–orbit coupling, the gap in r²SCAN+rVV10 of a compound of Pb, Bi or Po can be far wider than the real one, as it is in PbTe and Bi₂Te₃.", "With spin–orbit coupling a gap in r²SCAN+rVV10 is usually too narrow, so it needn't be nearer the real one than the gap without."], "caution": "Some of these results are doubtful; see the notes after them.", "values": {"formation_energy_eV_per_atom": -0.953, "energy_above_hull_meV_per_atom": 53, "cohesive_energy_eV_per_atom": 3.8, "band_gap_eV": 0.38, "gap_is_direct": true, "least_direct_gap_eV": 0.38, "density_g_per_cm3": 6.18, "volume_Å3_per_atom": 28.48, "magnetic_order": "none", "formation_energy_with_spin_orbit_eV_per_atom": -0.922, "band_gap_with_spin_orbit_eV": 0.0, "states_at_fermi_level_with_spin_orbit_per_eV_per_atom": null, "dimensions_of_bonding": 3, "is_polar": false, "nearest_neighbours_Å": {"Sn–Se": 3.02, "Sr–Se": 3.08, "Pb–Se": 3.09}, "neighbours": {"Sr": "6 Se at 3.08 Å [SrSe₆ octahedron]", "Pb": "6 Se at 3.09 Å [PbSe₆ octahedron]", "Sn1": "6 Se at 3.02 Å [SnSe₆ octahedron]", "Sn2": "6 Se at 3.03 Å [SnSe₆ octahedron]", "Se1": "3 Sn (2 at 3.02 and 1 at 3.03 Å), 1 Sr at 3.08 Å and 2 Pb at 3.09 Å", "Se2": "3 Sn (1 at 3.02 and 2 at 3.03 Å), 2 Sr at 3.08 Å and 1 Pb at 3.09 Å"}, "lowest_mixture_of_other_formulas": [{"formula": "SnSe", "space_group": "Pnma", "share_of_atoms": 0.5, "formation_energy_eV_per_atom": -0.478, "structure_is_from": "the Materials Project"}, {"formula": "SrPbSe2", "space_group": "P4/mmm", "share_of_atoms": 0.5, "formation_energy_eV_per_atom": -1.533, "structure_is_from": "Alexandria"}], "energy_above_that_mixture_meV_per_atom": 53}, "structure": {"cell": {"a": 7.471, "b": 4.313, "c": 7.496, "beta": 109.38}, "sites": [["Sr", "1a", 0, 0, 0], ["Pb", "1e", 0.5, 0.5, 0], ["Sn", "1f", 0, 0.5, 0.5], ["Sn", "1g", 0.5, 0, 0.5], ["Se", "2m", 0.2467, 0, 0.7425], ["Se", "2n", 0.251, 0.5, 0.2571]], "relaxed_in": "r²SCAN+rVV10", "before_relaxation": {"source": "a calculated one from the Alexandria database", "space_group": "P2/m", "cell": {"a": 7.553, "b": 4.36, "c": 7.574, "beta": 109.41}, "sites": [["Sr", "1a", 0, 0, 0], ["Pb", "1e", 0.5, 0.5, 0], ["Sn", "1f", 0, 0.5, 0.5], ["Sn", "1g", 0.5, 0, 0.5], ["Se", "2m", 0.2466, 0, 0.7423], ["Se", "2n", 0.2509, 0.5, 0.2569]]}}, "notes_on_the_results": {"notes": ["The values with spin–orbit coupling rest on a further run, with no atom moved. All the others leave it out. In our tests on four compounds of Pb, formation energies lay 0.12 eV per atom below measured enthalpies on average without the coupling, and 0.03 below with it. Its states at the Fermi level have no value with spin–orbit coupling, since the mesh of k-points doesn't resolve so few.", "With a gap as narrow as this crystal's, r²SCAN+rVV10 can put the wrong valley lowest, as it does in Ge.", "Through its 6 Se, Sr shares edges with 2 Sr, 4 Pb and 6 Sn, and corners with 6 Sn. Through its 6 Se, Pb shares edges with 4 Sr, 2 Pb and 6 Sn, and corners with 6 Sn. Through its 6 Se, Sn1 shares edges with 4 Sr, 2 Pb and 6 Sn, and corners with 6 Pb. Through its 6 Se, Sn2 shares edges with 2 Sr, 4 Pb and 6 Sn, and corners with 6 Sr.", "No moments survive from a start with parallel spins.", "The band gap is direct, at the zone-boundary point k = (0.5, 0.5, −0.5). The valence bands are as high at Γ, to within 0.01 eV. Here k is in the reciprocal axes of the conventional cell.", "With spin–orbit coupling it has no gap, as the valence and conduction bands touch."], "on_the_method": {"known_error": "On compounds with a large volume per atom in our tests, it missed measured formation enthalpies by 0.06 eV per atom and volumes by 1.7% on average. Its competing phases and elements may have used any of our builds. Put on one zero, their energies agreed within 0.13 meV per atom in nine of ten, but about one magnetic run in fifty ended in another state."}}, "run_times": {"relaxation_and_ground_state": ["The learned potential PET-MAD, first guess at the structure, which DFT may not use (8 atoms): 9 s on 4 vCPUs (Intel Xeon).", "r²SCAN+rVV10 single point, 5 runs (8 atoms): from 8 s (54 k-points, light settings) to 21 s (48 k-points, spin-polarised) on 4 vCPUs (Intel Xeon), summing to 67 s.", "r²SCAN+rVV10 relaxation (8 atoms, 80 k-points, 5 steps): 16 s on 16 vCPUs (Intel Xeon).", "r²SCAN+rVV10 single point with band energies (8 atoms, 120 k-points, bands at 180 k-points): 13 s on 16 vCPUs (Intel Xeon).", "r²SCAN+rVV10 single point with band energies (8 atoms, 120 k-points, bands at 21 k-points): 22 s on 4 vCPUs (Intel Xeon).", "r²SCAN+rVV10+SOC single point with band energies (8 atoms, 54 k-points, bands at 10 k-points): 11 s on 16 vCPUs (Intel Xeon).", "r²SCAN+rVV10+SOC single point with density of states (8 atoms, 80 k-points, 640-point k-mesh for the density of states): 1.7 min on 16 vCPUs (Intel Xeon).", "Together these used 45 vCPU-minutes."]}}